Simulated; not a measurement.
{"formula": "LiYSiO4", "space_group": "P2_1/c", "property": "band gap", "method": {"name": "HSE06, without phonons or spin–orbit coupling, but for the values that name the coupling", "program": "dft"}, "values": {"band_gap_eV": 6.98, "gap_type": "direct", "valence_top_at": "Γ", "conduction_bottom_at": "Γ", "least_direct_gap_eV": 6.98, "band_gap_with_spin_orbit_eV": 6.98}, "structure": {"cell": {"a": 5.405, "b": 6.181, "c": 10.835, "beta": 113.59}, "sites": [["Li", "4e", 0.0799, 0.1337, 0.4305], ["Y", "4e", 0.4465, 0.6177, 0.6523], ["Si", "4e", 0.0947, 0.6512, 0.3588], ["O", "4e", 0.1843, 0.6633, 0.9747], ["O", "4e", 0.2252, 0.0713, 0.9447], ["O", "4e", 0.2312, 0.1402, 0.2236], ["O", "4e", 0.2393, 0.6613, 0.2518]], "relaxed_in": "r²SCAN", "starting_structure": "a calculated one from the Materials Project"}, "ground_state": {"method": "r²SCAN", "program": "dft", "energy_above_hull_meV_per_atom": 0, "band_gap_eV": 5.87, "magnetic_order": "none"}, "notes_on_the_results": {"notes": ["Spin–orbit coupling doesn't change the gap in r²SCAN on this structure, and so is taken not to change HSE06's."], "on_the_method": {"known_error": "In our tests on 19 crystals other than halides to which it gave over 6 eV, HSE06 missed the measured gap, mostly an edge of absorption, by 0.65 eV on average, and was usually too narrow."}}, "run_times": {"this_property": ["HSE06 single point with band energies (28 atoms, 18 k-points, bands at 6 k-points): 28 s on 16 vCPUs (AMD EPYC).", "r²SCAN+SOC single point with band energies (28 atoms, 30 k-points, with a search for the band edges over many further k-points): 26 s on 16 vCPUs (AMD EPYC).", "Together these used 14 vCPU-minutes.", "Of these, the runs added for a study of the band edges with spin–orbit coupling (methods run: r²SCAN+SOC) used 6.9 vCPU-minutes.", "A calculation may also rest on runs that weren't added for it."]}}